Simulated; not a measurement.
{"formula": "BiInIrO6", "space_group": "P-31c", "property": "magnetic moments under pressure", "method": {"name": "r²SCAN, from cells of slightly less and more volume with the shape and atoms relaxed, at 0 K", "program": "dft", "known_error": "In our tests of r²SCAN on three strongly magnetic metals, the net moment's fall with pressure was within 12% of the measured one in two of them, but three times too small in YFe₂, and in 29 crystals whose d ln m/d ln V was 1 or more, another meta-GGA found no magnetic order in half, and typically differed by a factor of two in the rest."}, "notes": ["The values leave out spin–orbit coupling.", "The remaining notes are on the crystal's structure and ground state.", "Without a U, r²SCAN can turn an insulating oxide or halide with moments into a metal.", "The magnetic orders were compared without spin–orbit coupling, which is strong on Ir, and can change which is lowest.", "r²SCAN can give a metal moments that are too large, or that the real one lacks, and can choose the wrong order."], "caution": "The crystal's structure or ground state is in some doubt; see the notes after the results.", "values": {"log_moment_slope_with_log_volume": 1.21, "hydrostatic_bulk_modulus_GPa": 110}, "structure": {"cell": {"a": 5.416, "c": 9.487}, "sites": [["Bi", "2b", 0, 0, 0], ["In", "2c", "1/3", "2/3", 0.25], ["Ir", "2d", "2/3", "1/3", 0.25], ["O", "12i", 0.0308, 0.3784, 0.6357]], "relaxed_in": "r²SCAN", "starting_structure": "a calculated one from the Alexandria database"}, "ground_state": {"method": "r²SCAN", "program": "dft", "energy_above_hull_meV_per_atom": 60, "magnetic_order": "antiferromagnetic"}, "notes_on_the_results": {"notes": ["With 2% less and more volume (steps of 0.02 in ln V), and the shape and atoms relaxed, in the same magnetic order, the pressure changes by +2.23 and −2.15 GPa, which is a bulk modulus of 110 GPa. Each 1% of volume changes a by 0.13% and c by 0.75%.", "The integral of the spin density's size, which is 0.28 μB per atom, changes by −2.78% when squeezed and by +2.05% when stretched, so d ln m/d ln V is 1.21.", "The remaining notes are on the crystal's structure and ground state.", "A non-collinear magnetic order, of which none was calculated, is likely to be lower.", "Spin–orbit coupling takes the ground state's density of states at the Fermi level from 0.04 to 0.10 per eV per atom."]}, "run_times": {"this_property": ["r²SCAN relaxation in a fixed cell, 7 runs (36 atoms, 180 k-points, spin-polarised): from 92 s (1 step) to 5.2 min (6 steps) on 16 vCPUs (AMD EPYC), summing to 24 min."]}}